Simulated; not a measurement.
{"formula": "Rb2SnAs2", "space_group": "Ibam", "property": "Seebeck coefficient against doping and temperature", "of": {"carriers": "electrons"}, "method": {"name": "Boltzmann equation at a constant relaxation time, on r²SCAN's bands with spin–orbit coupling and without rVV10", "program": "The DFT code and BoltzTraP2 26.3.1", "known_error": "In our only tests with gaps over 1 eV in r²SCAN, on three oxides and TiCoSb, whose gaps reach 2.2 eV, it fell short of all 14 measured coefficients, typically by a third."}, "notes": ["Each mass is that of one parabolic band with as many electrons and the same conductivity or Seebeck coefficient.", "The values without an axis are for grains of all orientations side by side.", "While one sign of carrier conducts, the coefficient depends on how the relaxation time changes with energy, and not on its length. The second set of values has scattering in proportion to the density of states, which in doped crystals missed measurements by more, nearly always falling short, and sometimes had the wrong sign.", "The highest power factor is sought among the dopings of 10¹⁷ to 10²¹ per cm³ that give the coefficient the carriers' own sign, and leave the Fermi level within 0.5 eV of the gap.", "Doping only moves the Fermi level in the static crystal's bands, which is crude at 10²¹ per cm³. Phonon drag and polarons are left out, and whether the crystal can be so doped or so heated isn't calculated.", "The remaining notes are on the crystal's structure and ground state.", "The gap in r²SCAN+rVV10 is typically 20 to 30% too narrow, by our tests."], "values": {"net_doping_per_cm3": [1e+18, 1e+19, 1e+20, 1e+21], "seebeck_coefficient_microvolt_per_K": {"300 K": [-401, -253, -194, -92], "600 K": [-678, -483, -305, -145], "900 K": [-743, -552, -358, -172]}, "seebeck_coefficient_with_scattering_by_density_of_states_microvolt_per_K": {"300 K": [-279, -104, 39, 11], "600 K": [-471, -275, -91, 1], "900 K": [-565, -370, -178, -50]}, "seebeck_coefficient_by_axis_microvolt_per_K": {"a": {"300 K": [-372, -215, -143, -58], "600 K": [-616, -421, -247, -103], "900 K": [-693, -502, -309, -135]}, "b": {"300 K": [-363, -204, -133, -78], "600 K": [-621, -426, -256, -128], "900 K": [-705, -518, -326, -157]}, "c": {"300 K": [-440, -297, -231, -101], "600 K": [-710, -514, -329, -154], "900 K": [-759, -568, -372, -180]}}, "conductivity_over_relaxation_time_1e18_per_ohm_m_s": {"300 K": [0.078, 0.64, 3.7, 23], "600 K": [0.029, 0.29, 2.6, 20], "900 K": [0.022, 0.22, 2.1, 19]}, "conductivity_over_relaxation_time_by_axis_1e18_per_ohm_m_s": {"a": {"300 K": [0.064, 0.51, 2.4, 9.2], "600 K": [0.016, 0.15, 1.3, 7.3], "900 K": [0.0092, 0.09, 0.85, 6.1]}, "b": {"300 K": [0.061, 0.47, 2.0, 7.6], "600 K": [0.014, 0.14, 1.1, 6.9], "900 K": [0.0088, 0.086, 0.82, 6.3]}, "c": {"300 K": [0.11, 0.95, 6.7, 52], "600 K": [0.057, 0.57, 5.4, 47], "900 K": [0.049, 0.48, 4.8, 44]}}, "undoped_seebeck_coefficient_microvolt_per_K": {"600 K": -431, "900 K": -337}, "undoped_seebeck_coefficient_with_scattering_by_density_of_states_microvolt_per_K": {"600 K": -967, "900 K": -601}, "undoped_seebeck_coefficient_by_axis_microvolt_per_K": {"a": {"600 K": -648, "900 K": -325}, "b": {"600 K": -140, "900 K": -141}, "c": {"600 K": -465, "900 K": -382}}, "undoped_conductivity_over_relaxation_time_1e18_per_ohm_m_s": {"600 K": 2.1e-05, "900 K": 0.0028}, "undoped_conductivity_over_relaxation_time_by_axis_1e18_per_ohm_m_s": {"a": {"600 K": 9.7e-06, "900 K": 0.0011}, "b": {"600 K": 1.2e-05, "900 K": 0.0013}, "c": {"600 K": 4e-05, "900 K": 0.0059}}, "undoped_carriers_of_each_sign_per_cm3": {"600 K": 470000000000000.0, "900 K": 8.5e+16}, "fermi_level_above_the_conduction_band_bottom_eV": {"300 K": [-0.04, 0.03, 0.1, 0.19], "600 K": [-0.22, -0.1, 0.02, 0.17], "900 K": [-0.43, -0.25, -0.07, 0.14]}, "conductivity_mass_in_electron_masses": {"300 K": [0.36, 0.44, 0.76, 1.2], "600 K": [0.97, 0.99, 1.1, 1.4], "900 K": [1.3, 1.3, 1.3, 1.5]}, "seebeck_mass_in_electron_masses": {"300 K": [0.49, 0.69, 2.0, 3.3], "600 K": [2.1, 2.1, 2.5, 2.9], "900 K": [2.4, 2.4, 2.5, 2.5]}, "highest_power_factor_over_relaxation_time_1e10_W_per_m_K2_s": {"300 K": 24, "600 K": 43, "900 K": 56}, "doping_at_that_power_factor_per_cm3": {"300 K": 5e+20, "600 K": 8e+20, "900 K": 9e+20}, "seebeck_coefficient_at_that_power_factor_microvolt_per_K": {"300 K": -131, "600 K": -164, "900 K": -178}, "gap_of_these_bands_eV": 1.28}, "structure": {"cell": {"a": 7.422, "b": 14.014, "c": 6.904}, "sites": [["Rb", "8j", 0.1599, 0.3548, 0], ["Sn", "4a", 0, 0, 0.25], ["As", "8j", 0.1826, 0.104, 0]], "relaxed_in": "r²SCAN+rVV10", "starting_structure": "a measured one from the Crystallography Open Database"}, "ground_state": {"method": "r²SCAN+rVV10", "program": "dft", "energy_above_hull_meV_per_atom": 0, "magnetic_order": "none"}, "notes_on_the_results": {"notes": ["The bands have a gap of 1.28 eV, against a gap of 1.27 eV without spin–orbit coupling.", "Within 0.3 eV of their bottom, the conduction bands have minima at Γ (one valley) and at a point near k = (0, 1, 0.33) (2 valleys, 0.11 eV higher). Here k is in the reciprocal axes of the conventional cell. Valleys with a barrier of under 15 meV between them count as one. Where two bands cross, the interpolation can make the crossing look like a valley.", "The sums count the calculated bands' states within 1.2 eV of the band edges, with BoltzTraP2's limit on the Fermi function's argument (fd._FD_XMAX) set to 60. For the second set, our script finds the mean squared velocity at each energy in bins of 0.005 meV, on up to eight randomly shifted k-meshes.", "BoltzTraP2 interpolated the bands from 295 k-points that symmetry leaves distinct, and misses further points near the edges by about 2 meV. As a check, the sums were repeated with those further points in the interpolation, with other random shifts. That changes the given tables of Seebeck coefficients and conductivities by 2% or less, with a coefficient's size taken as at least 86 μV/K and at most 500.", "The undoped values hang on the gap, and the coefficient above all on the assumption that electrons and holes have the same relaxation time. At 600 and 900 K they hold only for a perfect crystal, since a real one's defects can outnumber so few carriers. At 300 K so few carriers cross the gap that they aren't given."]}, "run_times": {"this_property": ["r²SCAN single point, 2 runs (10 atoms): 9 s (32 k-points) and 14 s (135 k-points) on 4 vCPUs (AMD EPYC).", "r²SCAN single point with band energies (10 atoms, 32 k-points, bands at 61 k-points): 9 s on 16 vCPUs (AMD EPYC).", "r²SCAN single point with band energies, 2 runs (10 atoms, 32 k-points): 10 s (bands at 11 k-points) and 17 s (bands at 23 k-points) on 4 vCPUs (AMD EPYC).", "r²SCAN+SOC single point with band energies, 3 runs (10 atoms, 32 k-points): from 18 s (bands at 30 k-points) to 55 s (bands at 169 k-points) on 16 vCPUs (AMD EPYC), summing to 2.1 min.", "BoltzTraP2, band interpolation and Boltzmann transport, 2 runs (10 atoms, 7 bands): 8 s (295 irreducible k-points) and 11 s (335 irreducible k-points) on 4 vCPUs (AMD EPYC).", "BoltzTraP2, band interpolation and search for valleys (10 atoms, 7 bands, 295 irreducible k-points): 2 s on 4 vCPUs (Intel Xeon).", "Together these used 40 vCPU-minutes."]}}